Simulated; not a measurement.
{"formula": "Na2Tm2B2TeO10", "space_group": "P2_1/c", "property": "infrared spectrum", "method": {"name": "r²SCAN, from the harmonic vibrations at Γ and the Born charges", "program": "our DFT code", "known_error": "In our tests of r²SCAN on 200 measured infrared and Raman lines of 41 crystals, half of the frequencies were within 1.6% and nine in ten within 7%, soft ones worst, but no intensity was compared with a measurement; none of those tests used our PAW files with 4f in the core."}, "notes": ["By symmetry, the optical modes are 24Ag + 24Bg, seen in Raman spectra alone; and 26Au + 25Bu, seen in infrared spectra alone.", "Only a few kinds of bond are examined in naming a mode's motion, so it may also stretch others.", "The lines are at their harmonic, transverse frequencies. Stability away from Γ wasn't calculated. Intensities are areas, averaged over directions and for a mole of the formula as it's written. A relative one has the largest as 100, and is null where symmetry forbids the line. Brackets give the direction of the field that is absorbed. Only the main shares of the kinetic energy are given.", "The values leave out spin–orbit coupling.", "The remaining notes are on the crystal's structure and ground state.", "Tm is calculated as trivalent, with its 4f electrons held in the core, so their moment and levels are left out. Its PAW file is pslibrary's, regenerated with an added f projector that was set by agreement with VASP.", "Tm's empty 4f level may really lie below the conduction band, and narrow the gap.", "The gap in r²SCAN is usually too narrow, unless a real 4f level lies inside it.", "The ground state's values with spin–orbit coupling are our DFT code's without it, plus the changes that VASP finds in r²SCAN, since our DFT code can't add it with our PAW files that hold 4f electrons in the core."], "structure": {"cell": {"a": 6.253, "b": 9.816, "c": 6.658, "beta": 103.54}, "sites": [["Na", "4e", 0.4153, 0.1108, 0.83], ["Tm", "4e", 0.1264, 0.6664, 0.0225], ["B", "4e", 0.3373, 0.0999, 0.3725], ["Te", "2a", 0, 0, 0], ["O", "4e", 0.0041, 0.1516, 0.8211], ["O", "4e", 0.1621, 0.6168, 0.3623], ["O", "4e", 0.1959, 0.0611, 0.4904], ["O", "4e", 0.2915, 0.0629, 0.1614], ["O", "4e", 0.4778, 0.6715, 0.0521]], "relaxed_in": "r²SCAN", "starting_structure": "a measured one from the Crystallography Open Database"}, "values": {"infrared_active_lines": 51, "strongest_line_cm-1": 1381, "its_intensity_km_per_mol": 2876, "total_intensity_km_per_mol": 12445, "highest_polar_longitudinal_frequency_cm-1": 1469, "lines": [{"frequency_cm-1": 72, "symmetry": "Au (∥ b)", "relative_intensity": 0, "raman_active": false, "kinetic_energy": "Na 40%, Tm 23%, Te 20%"}, {"frequency_cm-1": 74, "symmetry": "Au (∥ b)", "relative_intensity": 0, "raman_active": false, "kinetic_energy": "Tm 49%, Te 21%, O 21%"}, {"frequency_cm-1": 90, "symmetry": "Bu (⊥ b)", "relative_intensity": 2, "raman_active": false, "kinetic_energy": "Tm 39%, Na 36%, O 16%"}, {"frequency_cm-1": 101, "symmetry": "Ag", "relative_intensity": null, "raman_active": true, "kinetic_energy": "Tm 65%, O 31%"}, {"frequency_cm-1": 104, "symmetry": "Ag", "relative_intensity": null, "raman_active": true, "kinetic_energy": "Tm 89%"}, {"frequency_cm-1": 108, "symmetry": "Au (∥ b)", "relative_intensity": 0, "raman_active": false, "kinetic_energy": "Tm 33%, Te 28%, O 27%"}, {"frequency_cm-1": 111, "symmetry": "Bu (⊥ b)", "relative_intensity": 0, "raman_active": false, "kinetic_energy": "Tm 49%, Na 25%"}, {"frequency_cm-1": 112, "symmetry": "Bg", "relative_intensity": null, "raman_active": true, "kinetic_energy": "Tm 73%"}, {"frequency_cm-1": 134, "symmetry": "Au (∥ b)", "relative_intensity": 0, "raman_active": false, "kinetic_energy": "Na 63%, Tm 22%"}, {"frequency_cm-1": 135, "symmetry": "Bu (⊥ b)", "relative_intensity": 0, "raman_active": false, "kinetic_energy": "Na 34%, Tm 27%, Te 23%"}, {"frequency_cm-1": 137, "symmetry": "Ag", "relative_intensity": null, "raman_active": true, "kinetic_energy": "Na 67%, O 22%"}, {"frequency_cm-1": 140, "symmetry": "Bg", "relative_intensity": null, "raman_active": true, "kinetic_energy": "Na 49%, O 35%, Tm 16%"}, {"frequency_cm-1": 142, "symmetry": "Ag", "relative_intensity": null, "raman_active": true, "kinetic_energy": "Na 48%, Tm 45%"}, {"frequency_cm-1": 145, "symmetry": "Bg", "relative_intensity": null, "raman_active": true, "kinetic_energy": "Na 47%, Tm 29%, O 22%"}, {"frequency_cm-1": 150, "symmetry": "Bg", "relative_intensity": null, "raman_active": true, "kinetic_energy": "Tm 39%, Na 39%, O 19%"}, {"frequency_cm-1": 152, "symmetry": "Ag", "relative_intensity": null, "raman_active": true, "kinetic_energy": "Na 51%, O 36%"}, {"frequency_cm-1": 157, "symmetry": "Au (∥ b)", "relative_intensity": 4, "raman_active": false, "kinetic_energy": "Na 49%, O 20%, Tm 17%"}, {"frequency_cm-1": 159, "symmetry": "Bu (⊥ b)", "relative_intensity": 5, "raman_active": false, "kinetic_energy": "Na 76%"}, {"frequency_cm-1": 160, "symmetry": "Ag", "relative_intensity": null, "raman_active": true, "kinetic_energy": "Tm 45%, O 29%, Na 22%"}, {"frequency_cm-1": 162, "symmetry": "Bg", "relative_intensity": null, "raman_active": true, "kinetic_energy": "Na 61%, O 21%, Tm 16%"}, {"frequency_cm-1": 169, "symmetry": "Bg", "relative_intensity": null, "raman_active": true, "kinetic_energy": "Tm 91%"}, {"frequency_cm-1": 169, "symmetry": "Au (∥ b)", "relative_intensity": 0, "raman_active": false, "kinetic_energy": "Na 53%, O 25%, Te 19%"}, {"frequency_cm-1": 171, "symmetry": "Bu (⊥ b)", "relative_intensity": 0, "raman_active": false, "kinetic_energy": "O 36%, Te 26%, Na 26%"}, {"frequency_cm-1": 182, "symmetry": "Bu (⊥ b)", "relative_intensity": 6, "raman_active": false, "kinetic_energy": "O 32%, Na 29%, Te 23%"}, {"frequency_cm-1": 183, "symmetry": "Au (∥ b)", "relative_intensity": 4, "raman_active": false, "kinetic_energy": "Na 33%, O 29%, Tm 24%"}, {"frequency_cm-1": 185, "symmetry": "Bg", "relative_intensity": null, "raman_active": true, "kinetic_energy": "O 45%, Na 29%, Tm 21%"}, {"frequency_cm-1": 189, "symmetry": "Ag", "relative_intensity": null, "raman_active": true, "kinetic_energy": "O 42%, Na 40%, Tm 17%"}, {"frequency_cm-1": 194, "symmetry": "Au (∥ b)", "relative_intensity": 0, "raman_active": false, "kinetic_energy": "Tm 52%, O 28%"}, {"frequency_cm-1": 194, "symmetry": "Bu (⊥ b)", "relative_intensity": 10, "raman_active": false, "kinetic_energy": "Te 37%, Tm 25%, O 21%"}, {"frequency_cm-1": 218, "symmetry": "Ag", "relative_intensity": null, "raman_active": true, "kinetic_energy": "O 44%, Na 44%"}, {"frequency_cm-1": 221, "symmetry": "Bg", "relative_intensity": null, "raman_active": true, "kinetic_energy": "O 65%, Na 20%"}, {"frequency_cm-1": 242, "symmetry": "Bu (⊥ b)", "relative_intensity": 0, "raman_active": false, "kinetic_energy": "O 51%, Na 30%"}, {"frequency_cm-1": 243, "symmetry": "Au (∥ b)", "relative_intensity": 6, "raman_active": false, "kinetic_energy": "O 52%, Te 21%", "motion": "bends B₂TeO₁₀ groups"}, {"frequency_cm-1": 250, "symmetry": "Ag", "relative_intensity": null, "raman_active": true, "kinetic_energy": "O 80%, Na 16%", "motion": "bends B₂TeO₁₀ groups"}, {"frequency_cm-1": 269, "symmetry": "Bg", "relative_intensity": null, "raman_active": true, "kinetic_energy": "O 79%, Na 18%", "motion": "bends B₂TeO₁₀ groups"}, {"frequency_cm-1": 270, "symmetry": "Bu (⊥ b)", "relative_intensity": 7, "raman_active": false, "kinetic_energy": "O 67%, Te 22%", "motion": "bends B₂TeO₁₀ groups"}, {"frequency_cm-1": 272, "symmetry": "Au (∥ b)", "relative_intensity": 4, "raman_active": false, "kinetic_energy": "O 86%", "motion": "bends B₂TeO₁₀ groups"}, {"frequency_cm-1": 276, "symmetry": "Bu (⊥ b)", "relative_intensity": 1, "raman_active": false, "kinetic_energy": "O 81%", "motion": "bends B₂TeO₁₀ groups"}, {"frequency_cm-1": 279, "symmetry": "Ag", "relative_intensity": null, "raman_active": true, "kinetic_energy": "O 91%", "motion": "bends B₂TeO₁₀ groups"}, {"frequency_cm-1": 285, "symmetry": "Au (∥ b)", "relative_intensity": 0, "raman_active": false, "kinetic_energy": "O 76%, Te 16%", "motion": "bends B₂TeO₁₀ groups"}, {"frequency_cm-1": 289, "symmetry": "Bg", "relative_intensity": null, "raman_active": true, "kinetic_energy": "O 86%", "motion": "stretches Tm–O"}, {"frequency_cm-1": 290, "symmetry": "Au (∥ b)", "relative_intensity": 6, "raman_active": false, "kinetic_energy": "O 64%", "motion": "bends B₂TeO₁₀ groups"}, {"frequency_cm-1": 297, "symmetry": "Bu (⊥ b)", "relative_intensity": 12, "raman_active": false, "kinetic_energy": "O 77%", "motion": "bends B₂TeO₁₀ groups"}, {"frequency_cm-1": 304, "symmetry": "Ag", "relative_intensity": null, "raman_active": true, "kinetic_energy": "O 96%", "motion": "bends B₂TeO₁₀ groups"}, {"frequency_cm-1": 309, "symmetry": "Au (∥ b)", "relative_intensity": 2, "raman_active": false, "kinetic_energy": "O 93%", "motion": "bends B₂TeO₁₀ groups"}, {"frequency_cm-1": 313, "symmetry": "Bg", "relative_intensity": null, "raman_active": true, "kinetic_energy": "O 95%", "motion": "bends B₂TeO₁₀ groups"}, {"frequency_cm-1": 317, "symmetry": "Bg", "relative_intensity": null, "raman_active": true, "kinetic_energy": "O 95%", "motion": "bends B₂TeO₁₀ groups"}, {"frequency_cm-1": 321, "symmetry": "Ag", "relative_intensity": null, "raman_active": true, "kinetic_energy": "O 94%", "motion": "bends B₂TeO₁₀ groups"}, {"frequency_cm-1": 324, "symmetry": "Bu (⊥ b)", "relative_intensity": 2, "raman_active": false, "kinetic_energy": "O 90%", "motion": "bends B₂TeO₁₀ groups"}, {"frequency_cm-1": 355, "symmetry": "Ag", "relative_intensity": null, "raman_active": true, "kinetic_energy": "O 87%", "motion": "stretches Tm–O"}, {"frequency_cm-1": 367, "symmetry": "Bg", "relative_intensity": null, "raman_active": true, "kinetic_energy": "O 90%", "motion": "bends B₂TeO₁₀ groups"}, {"frequency_cm-1": 370, "symmetry": "Bu (⊥ b)", "relative_intensity": 7, "raman_active": false, "kinetic_energy": "O 80%", "motion": "bends B₂TeO₁₀ groups"}, {"frequency_cm-1": 378, "symmetry": "Au (∥ b)", "relative_intensity": 0, "raman_active": false, "kinetic_energy": "O 78%", "motion": "bends B₂TeO₁₀ groups"}, {"frequency_cm-1": 385, "symmetry": "Ag", "relative_intensity": null, "raman_active": true, "kinetic_energy": "O 80%", "motion": "bends B₂TeO₁₀ groups"}, {"frequency_cm-1": 386, "symmetry": "Au (∥ b)", "relative_intensity": 16, "raman_active": false, "kinetic_energy": "O 72%, Te 22%", "motion": "bends B₂TeO₁₀ groups"}, {"frequency_cm-1": 387, "symmetry": "Bg", "relative_intensity": null, "raman_active": true, "kinetic_energy": "O 84%", "motion": "bends B₂TeO₁₀ groups"}, {"frequency_cm-1": 401, "symmetry": "Au (∥ b)", "relative_intensity": 0, "raman_active": false, "kinetic_energy": "O 80%, Te 16%", "motion": "bends B₂TeO₁₀ groups"}, {"frequency_cm-1": 401, "symmetry": "Bg", "relative_intensity": null, "raman_active": true, "kinetic_energy": "O 91%", "motion": "bends B₂TeO₁₀ groups"}, {"frequency_cm-1": 402, "symmetry": "Bu (⊥ b)", "relative_intensity": 25, "raman_active": false, "kinetic_energy": "O 65%, Te 25%", "motion": "bends B₂TeO₁₀ groups"}, {"frequency_cm-1": 406, "symmetry": "Ag", "relative_intensity": null, "raman_active": true, "kinetic_energy": "O 94%", "motion": "bends B₂TeO₁₀ groups"}, {"frequency_cm-1": 408, "symmetry": "Bu (⊥ b)", "relative_intensity": 2, "raman_active": false, "kinetic_energy": "O 95%", "motion": "bends B₂TeO₁₀ groups"}, {"frequency_cm-1": 414, "symmetry": "Au (∥ b)", "relative_intensity": 0, "raman_active": false, "kinetic_energy": "O 88%", "motion": "bends B₂TeO₁₀ groups"}, {"frequency_cm-1": 417, "symmetry": "Bu (⊥ b)", "relative_intensity": 18, "raman_active": false, "kinetic_energy": "O 89%", "motion": "bends B₂TeO₁₀ groups"}, {"frequency_cm-1": 482, "symmetry": "Bu (⊥ b)", "relative_intensity": 3, "raman_active": false, "kinetic_energy": "O 83%", "motion": "bends B₂TeO₁₀ groups"}, {"frequency_cm-1": 485, "symmetry": "Ag", "relative_intensity": null, "raman_active": true, "kinetic_energy": "O 99%", "motion": "bends B₂TeO₁₀ groups"}, {"frequency_cm-1": 487, "symmetry": "Au (∥ b)", "relative_intensity": 13, "raman_active": false, "kinetic_energy": "O 84%", "motion": "bends B₂TeO₁₀ groups"}, {"frequency_cm-1": 517, "symmetry": "Bg", "relative_intensity": null, "raman_active": true, "kinetic_energy": "O 96%", "motion": "bends B₂TeO₁₀ groups"}, {"frequency_cm-1": 595, "symmetry": "Ag", "relative_intensity": null, "raman_active": true, "kinetic_energy": "O 99%", "motion": "stretches Te–O antisymmetrically"}, {"frequency_cm-1": 615, "symmetry": "Bg", "relative_intensity": null, "raman_active": true, "kinetic_energy": "O 90%", "motion": "bends B₂TeO₁₀ groups"}, {"frequency_cm-1": 616, "symmetry": "Bu (⊥ b)", "relative_intensity": 4, "raman_active": false, "kinetic_energy": "O 85%", "motion": "bends B₂TeO₁₀ groups"}, {"frequency_cm-1": 617, "symmetry": "Au (∥ b)", "relative_intensity": 0, "raman_active": false, "kinetic_energy": "O 89%", "motion": "bends B₂TeO₁₀ groups"}, {"frequency_cm-1": 618, "symmetry": "Ag", "relative_intensity": null, "raman_active": true, "kinetic_energy": "O 91%", "motion": "bends B₂TeO₁₀ groups"}, {"frequency_cm-1": 640, "symmetry": "Bu (⊥ b)", "relative_intensity": 31, "raman_active": false, "kinetic_energy": "O 89%", "motion": "stretches Te–O antisymmetrically"}, {"frequency_cm-1": 648, "symmetry": "Bg", "relative_intensity": null, "raman_active": true, "kinetic_energy": "O 96%", "motion": "stretches Te–O"}, {"frequency_cm-1": 649, "symmetry": "Bu (⊥ b)", "relative_intensity": 3, "raman_active": false, "kinetic_energy": "O 87%", "motion": "stretches Te–O antisymmetrically"}, {"frequency_cm-1": 650, "symmetry": "Ag", "relative_intensity": null, "raman_active": true, "kinetic_energy": "O 91%", "motion": "stretches Te–O symmetrically"}, {"frequency_cm-1": 654, "symmetry": "Au (∥ b)", "relative_intensity": 0, "raman_active": false, "kinetic_energy": "O 85%"}, {"frequency_cm-1": 657, "symmetry": "Bg", "relative_intensity": null, "raman_active": true, "kinetic_energy": "O 96%", "motion": "stretches Te–O"}, {"frequency_cm-1": 676, "symmetry": "Au (∥ b)", "relative_intensity": 2, "raman_active": false, "kinetic_energy": "O 86%", "motion": "stretches Te–O antisymmetrically"}, {"frequency_cm-1": 700, "symmetry": "Au (∥ b)", "relative_intensity": 16, "raman_active": false, "kinetic_energy": "O 92%", "motion": "stretches Te–O antisymmetrically"}, {"frequency_cm-1": 712, "symmetry": "Bg", "relative_intensity": null, "raman_active": true, "kinetic_energy": "O 96%", "motion": "stretches Te–O symmetrically"}, {"frequency_cm-1": 714, "symmetry": "Bu (⊥ b)", "relative_intensity": 4, "raman_active": false, "kinetic_energy": "B 56%, O 43%", "motion": "bends B₂TeO₁₀ groups"}, {"frequency_cm-1": 715, "symmetry": "Au (∥ b)", "relative_intensity": 6, "raman_active": false, "kinetic_energy": "B 69%, O 30%", "motion": "bends B₂TeO₁₀ groups"}, {"frequency_cm-1": 729, "symmetry": "Ag", "relative_intensity": null, "raman_active": true, "kinetic_energy": "O 92%", "motion": "stretches Te–O symmetrically"}, {"frequency_cm-1": 745, "symmetry": "Ag", "relative_intensity": null, "raman_active": true, "kinetic_energy": "B 69%, O 31%", "motion": "bends B₂TeO₁₀ groups"}, {"frequency_cm-1": 746, "symmetry": "Bg", "relative_intensity": null, "raman_active": true, "kinetic_energy": "B 74%, O 26%", "motion": "bends B₂TeO₁₀ groups"}, {"frequency_cm-1": 768, "symmetry": "Bu (⊥ b)", "relative_intensity": 9, "raman_active": false, "kinetic_energy": "O 76%", "motion": "stretches Te–O antisymmetrically"}, {"frequency_cm-1": 946, "symmetry": "Au (∥ b)", "relative_intensity": 1, "raman_active": false, "kinetic_energy": "O 94%", "motion": "stretches B–O"}, {"frequency_cm-1": 947, "symmetry": "Bu (⊥ b)", "relative_intensity": 6, "raman_active": false, "kinetic_energy": "O 94%", "motion": "stretches B–O"}, {"frequency_cm-1": 961, "symmetry": "Bg", "relative_intensity": null, "raman_active": true, "kinetic_energy": "O 96%", "motion": "stretches B–O"}, {"frequency_cm-1": 963, "symmetry": "Ag", "relative_intensity": null, "raman_active": true, "kinetic_energy": "O 95%", "motion": "stretches B–O"}, {"frequency_cm-1": 1186, "symmetry": "Bu (⊥ b)", "relative_intensity": 69, "raman_active": false, "kinetic_energy": "B 68%, O 31%", "motion": "stretches B–O"}, {"frequency_cm-1": 1192, "symmetry": "Au (∥ b)", "relative_intensity": 2, "raman_active": false, "kinetic_energy": "B 69%, O 31%", "motion": "stretches B–O"}, {"frequency_cm-1": 1205, "symmetry": "Ag", "relative_intensity": null, "raman_active": true, "kinetic_energy": "B 66%, O 34%", "motion": "stretches B–O"}, {"frequency_cm-1": 1226, "symmetry": "Bg", "relative_intensity": null, "raman_active": true, "kinetic_energy": "B 67%, O 33%", "motion": "stretches B–O"}, {"frequency_cm-1": 1356, "symmetry": "Bg", "relative_intensity": null, "raman_active": true, "kinetic_energy": "B 73%, O 27%", "motion": "stretches B–O antisymmetrically"}, {"frequency_cm-1": 1358, "symmetry": "Ag", "relative_intensity": null, "raman_active": true, "kinetic_energy": "B 73%, O 27%", "motion": "stretches B–O antisymmetrically"}, {"frequency_cm-1": 1366, "symmetry": "Au (∥ b)", "relative_intensity": 19, "raman_active": false, "kinetic_energy": "B 74%, O 26%", "motion": "stretches B–O antisymmetrically"}, {"frequency_cm-1": 1381, "symmetry": "Bu (⊥ b)", "relative_intensity": 100, "raman_active": false, "kinetic_energy": "B 74%, O 26%", "motion": "stretches B–O antisymmetrically"}]}, "ground_state": {"method": "r²SCAN", "program": "our DFT code", "energy_above_hull_meV_per_atom": 0, "magnetic_order_without_4f_moments": "none"}, "notes_on_the_results": {"notes": ["The Born charges, as means over directions and each element's atoms, are 1.13 for Na, 3.74 for Tm, 2.24 for B, 4.92 for Te and −1.91 for O. A line's dipole needn't follow from the mean Born charges, since their principal values run from 0.77 to 3.31 for B and from −3.42 to −1.04 for O."]}, "run_times": {"this_property": ["Our DFT code, r²SCAN DFPT Γ-point phonons, permittivity and Born charges with their ground state (34 atoms, 24 k-points, 32-point k-mesh for the field's response in a reduced basis): 21 min on 16 vCPUs (AMD EPYC)."]}}